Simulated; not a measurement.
{"formula": "Pb4Zr3TiO12", "space_group": "Pm", "property": "large polarons", "method": {"name": "r²SCAN, by Fröhlich's model and Feynman's solution of it, from the band masses, the Born charges and the vibrations at Γ", "program": "dft", "known_error": "In our tests on six simple semiconductors and halides, the electrons' coupling lay within 20% of the value that follows from measurements in five (listed by Devreese, arXiv:cond-mat/0004497) and was half of it in CuCl (whose measured phonon we took from memory), and holes, edges of d or f bands and compounds of Pb, Bi or Po weren't tested."}, "notes": ["Spin–orbit coupling is left out. Where an edge is made of the levels of Pb, other than s levels, it can change that carrier's mass severalfold, and the other values change with the mass.", "Masses are in electron masses, at the polar phonons' energy from each band edge, and α is the Fröhlich coupling. The model leaves out short-range forces, which can trap a carrier whatever its α.", "The remaining notes are on the crystal's structure and ground state.", "In a wide-gap oxide of Ti, V, Nb, Ta, Mo or W, the gap in r²SCAN is typically 0 to 15% below the measured edge of absorption, by our tests.", "With spin–orbit coupling a gap in r²SCAN is usually too narrow, so it needn't be nearer the real one than the gap without."], "values": {"electron_frohlich_coupling": null, "electron_polaron_binding_meV": null, "electron_polaron_mass_m_e": null, "hole_frohlich_coupling": 2.34, "hole_polaron_binding_meV": 143, "hole_polaron_mass_m_e": 1.3, "mean_longitudinal_polar_phonon_meV": 59}, "structure": {"cell": {"a": 4.212, "b": 11.591, "c": 5.823, "beta": 91.01}, "sites": [["Pb", "1a", 0, 0, 0], ["Pb", "1b", -0.0028, 0.5, -0.0048], ["Pb", "2c", 0.9923, 0.2619, 0.4875], ["Zr", "1a", 0.5539, 0, 0.4537], ["Zr", "2c", 0.552, 0.2543, 0.9497], ["Ti", "1b", 0.532, 0.5, 0.451], ["O", "1a", 0.0767, 0, 0.4091], ["O", "1b", 0.1089, 0.5, 0.4264], ["O", "2c", 0.0753, 0.2604, 0.916], ["O", "2c", 0.6038, 0.1205, 0.1707], ["O", "2c", 0.6057, 0.3793, 0.6688], ["O", "2c", 0.6053, 0.1352, 0.6739], ["O", "2c", 0.6121, 0.3836, 0.1927]], "relaxed_in": "r²SCAN", "starting_structure": "a calculated one from the Materials Project"}, "ground_state": {"method": "r²SCAN", "program": "dft", "energy_above_hull_meV_per_atom": 31, "magnetic_order": "none"}, "notes_on_the_results": {"notes": ["ε∞ is 5.64 and ε₀ is 63.9, and 1/ε∞ − 1/ε₀, as a mean over directions, is 0.160. The longitudinal polar modes that screen most lie between 28 and 88 meV. One mean stands for them only roughly.", "Electrons: the conductivity mass is 1.7, and α uses ⟨√m⟩² = 2.3. Summed over the polar modes, α is 3.80, and with a mean phonon of 59 meV the length √(ħ/2mω) is 5.3 Å. The polaron is bound by 237 meV, and its mass is 6.1. With the band's anisotropy, the coupling is taken to add to the polaron's mass as α = 4.89 would in a round band. By direction and band, the masses run from about 0.85 to 9.2 or more, so one mass stands for them only roughly. So heavy a carrier, with so short a length, may really be a small polaron, which this model doesn't describe. None of these numbers for the electrons counts as a value, since in r²SCAN another valley, or a flat stretch of the band, lies within 0.05 eV of their edge, and the model leaves that out.", "Holes: the conductivity mass is 0.79, and α uses ⟨√m⟩² = 0.85, over 2 bands. Summed over the polar modes, α is 2.34, and with a mean phonon of 59 meV the length √(ħ/2mω) is 8.7 Å. The polaron is bound by 143 meV, and its mass is 1.3. The bands' mixing, which is left out, would make the polaron heavier. By direction and band, the masses run from about 0.40 to 1.5 or more, so one mass stands for them only roughly."]}, "run_times": {"this_property": ["r²SCAN DFPT Γ-point phonons, permittivity and Born charges with their ground state (20 atoms, 40 k-points, further k-points of its own for the field's response): 7 s on one H100 GPU.", "r²SCAN DFPT Γ-point phonons with their ground state (20 atoms, 150 k-points): 8 s on one H100 GPU.", "r²SCAN single point with band energies, 2 runs (20 atoms, 40 k-points): 27 s (bands at 196 k-points) and 30 s (bands at 105 k-points) on 16 vCPUs (AMD EPYC).", "r²SCAN single point with band energies, 3 runs (20 atoms, 40 k-points): from 20 s (bands at 1 k-point) to 26 s (bands at 5 k-points) on 4 vCPUs (AMD EPYC), summing to 71 s.", "Together these used 20 vCPU-minutes and 15 s of an H100."]}}